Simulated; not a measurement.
{"film": "amorphous InGaZnO₄ of low density (5.53 g/cm³)", "defect": "one added H", "method": "Plane-wave PAW DFT in VASP 6.6.1, with the potentials In_d, Ga_d_GW, Zn, O and H, at 450 eV, in a periodic amorphous cell of about 72 metal atoms, made self-consistent at the one k-point (¼, ¼, ¼). Each run begins with a rough one in PBEsol, which in a charged cell gives a BRMIX warning, as it starts from neutral atoms. Every run is a single point at a structure that r²SCAN relaxed in our DFT code, in a cell that a learned potential had quenched. A defect's structure is a minimum from a search about one site. It needn't be the lowest there, nor its charge the stable one. The cell has one defect for about 100 O, and a uniform background cancels any charge. Its O are matched to the perfect film's by the least movement, which also names any vacant site, and a distance from the defect is from the nearest of that site and its H. r²SCAN and LAK are meta-GGAs, and HSE06 is a screened hybrid. A shift is a core electron's binding energy, as XPS sees it, less its element's mean in the perfect cell. An initial-state shift has no hole, and is that of the depth of r²SCAN's 1s level, for the metals too. A shift with the hole comes from the cost in total energy of taking an electron from one atom's O 1s, In 3d, Ga 2p or Zn 2p shell and out of the cell, while the valence electrons relax, without spin, and the atoms and the other core electrons are held. That cost less the 1s level's depth is set against its mean over eight O, or two atoms of that metal, drawn at random from the perfect cell, and the difference is added to the initial-state shift. A defect's cell is aligned with the perfect one on the levels of the half of the atoms that lie furthest from the defect. The atoms described are any hydroxyl's O, the nearest metal to any H on metal and, where electrons are trapped, the nearby metal or pair of metals whose spheres gain most s electrons in r²SCAN. Beside an H, those must also match the metals that hold the electrons in our DFT code. If that leaves no O or no metal, the most changed one is added, which is that within 4 Å whose 1s level the defect moves most, up or down. In, Ga and Zn count as bonded to O within 2.65, 2.35 and 2.5 Å, and to H within 2.45, 2.2 and 2.25, and H to O within 1.3.", "film's_making": "The film is modelled by 8 cubic, periodic and stoichiometric cells of 168 atoms, with no surface and no hydrogen of their own. A learned potential cooled each from a melt, at 10 K/ps from 1,900 to 700 K, in a swollen box that it then released, which left it less dense, with wider voids. r²SCAN relaxed the cells to zero pressure, though a cube keeps a shear stress of about 1 GPa, and aged them: it put a vacancy (neutral, and +2) or a proton at each O, or a hydride beside each metal atom, relaxed, undid that and relaxed again, and kept any form that was over 0.04 eV lower with no O–O or metal–metal bond. A wider search can still find lower ones. A sputtered or ALD film isn't made so, and its structure may differ.", "known_errors": "An initial-state shift can have the wrong sign beside a defect: in our first 450 or so defects, r²SCAN's hole added 0.4 to 1.0 eV at a hydroxyl, and took 0.3 to 1.0 eV from a metal with trapped electrons, 0.2 ± 0.1 from a hydride's metal and 0.1 ± 0.2 from an O beside a vacancy. Beside a charged defect that was alone, with no free carriers, the shifts would be roughly 0.2 eV higher for each positive charge and lower for each negative one, which can be 100% of them, and that isn't added. The few drawn atoms leave the zero of the shifts with a hole unsure by about 0.04 eV, or 8% of a shift of 0.5 eV. In five defects' cells, a cutoff of 600 eV or four k-points moved r²SCAN's shifts by at most 0.01 eV, or 2% of their mean size. Between gases, such shifts were within about 5% of those of PySCF with all electrons, though each metal had only two or three gases. No larger cell was tried, and no second code has repeated a film.", "lab_check": "Against hydroxyls' measured O 1s shifts in eight crystalline hydroxides and oxyhydroxides, r²SCAN's were 14% (0.16 eV) off on average, mostly too small, which passes our bar of 25%. LAK's and HSE06's were 12% off. In amorphous InGaZnO₄, ZnGa₂O₄ and ZnAl₂O₄, seven separations of O 1s from a metal's line, less the same in that metal's own oxide, were 92% (0.23 eV) off in r²SCAN, which misses that bar, though the sources themselves scatter by 0.1 to 0.3 eV. The shifts of metal–metal bonds in GaSe and InSe had the right sign and were 33% too small, but are too few for a test. No shift at a vacancy or a hydride was checked.", "series": "XPS shifts: added H atoms in amorphous InGaZnO₄ of low density (5.53 g/cm³)", "cell": {"name": "cell 5, site 101, from a later search", "atoms_with_no_defect": "In24 Ga24 Zn24 O96", "side_Å": 13.09, "film's_density_g/cm³": 5.53}, "charge": "−1", "hydrogen_is": "H on metal", "atoms_within_4_Å_of_the_defect_or_described_below,_by_their_numbers_in_this_cell,_xyz_in_Å": "H 168: 0.00 0.00 0.00; Ga 41: -0.09 -1.20 0.96; O 89: 0.03 2.60 0.32; Ga 42: 0.42 2.15 -1.50; O 164: -1.27 1.50 -1.90; Ga 28: -1.70 -0.25 -2.18; O 130: 0.48 -2.78 0.10; O 114: -1.61 -1.25 1.99; O 94: 1.77 1.13 -2.06; O 82: 1.44 -1.57 2.12; O 101: -0.10 0.96 3.02; O 162: -2.87 -0.99 -0.94; Ga 46: 0.50 2.44 2.08; O 118: -0.57 -1.56 -2.81; Zn 61: -3.16 -0.43 1.00; Zn 65: -2.00 2.71 0.41; Ga 31: 2.22 -2.58 0.74; Zn 66: 0.11 -3.13 -1.77; O 72: 2.24 1.76 2.32; O 74: -3.43 1.45 0.70; In 6: 1.82 0.05 3.44; O 134: 3.41 -1.86 -0.41", "about_this_form": ["This form came from a search for H on metal, which usually isn't the lowest at this charge: in r²SCAN a hydroxyl beside a metal–metal bond is often lower.", "The film doesn't go back once this defect is undone, so its changes include a lasting rearrangement."], "atoms": [{"line": "O 1s of atom 94", "is": "the most changed O within 4 Å", "neighbours_(and_how_many_O_each_metal_has)": "Ga at 1.78 Å (4 O), Ga at 1.79 Å (4 O)", "from_the_defect_Å": 2.94, "in_the_perfect_film": "Ga at 1.79 Å (4 O), Ga at 1.90 Å (4 O), Zn at 2.07 Å (4 O)", "moved_from_there_Å": 2.89, "initial-state_shift_in_r²SCAN_eV": -1.06, "of_which_the_change_from_the_perfect_film_eV": -1.41, "shift_with_the_hole_eV": {"r²SCAN": -0.85, "LAK": -0.84, "HSE06": -0.87}}, {"line": "Ga 2p of atom 41", "is": "the nearest metal to an H on metal", "neighbours": "O at 1.83, 1.90 and 1.95 Å; H at 1.54 Å; nearest metal Ga at 2.71 Å", "from_the_defect_Å": 1.54, "in_the_perfect_film": "O at 1.79, 1.80, 1.89 and 1.93 Å; nearest metal In at 3.04 Å", "moved_from_there_Å": 0.64, "initial-state_shift_in_r²SCAN_eV": 0.29, "of_which_the_change_from_the_perfect_film_eV": -0.25, "shift_with_the_hole_eV": {"r²SCAN": 0.12, "LAK": 0.14, "HSE06": 0.08}}], "other_atoms_within_4_Å": {"columns": "the atom (and its neighbours), its distance from the defect in Å, its initial-state shift in r²SCAN, and the change in that from the perfect film, in eV", "rows": ["O 89 (Ga2Zn) 2.62 -0.07 -0.31", "Ga 42 (4 O) 2.65 -0.49 -0.28", "O 164 (Ga2Zn) 2.73 -0.18 -0.22", "Ga 28 (4 O) 2.77 -0.07 0.29", "O 130 (Ga2Zn, was GaZn3) 2.83 0.03 -0.02", "O 114 (In2GaZn) 2.85 0.24 0.00", "O 82 (InGa2Zn) 3.01 0.62 -0.36", "O 101 (In2Ga, was In2Ga2) 3.17 -0.28 -1.15", "O 162 (InGaZn2) 3.18 -0.03 0.28", "Ga 46 (4 O) 3.24 -0.21 -0.44", "O 118 (Ga2Zn) 3.26 0.28 0.17", "Zn 61 (4 O) 3.34 0.10 0.08", "Zn 65 (4 O) 3.39 -0.33 -0.36", "Ga 31 (4 O) 3.49 0.06 0.07", "Zn 66 (4 O) 3.60 0.00 -0.04", "O 72 (In2Ga) 3.67 -0.02 -0.35", "O 74 (GaZn2) 3.79 -0.14 -0.02", "In 6 (5 O) 3.90 0.23 -0.56", "O 134 (In2Ga) 3.90 -0.27 0.15"]}, "initial-state_shifts_in_r²SCAN_of_the_cell's_96_O": {"mean_change_from_the_perfect_film_of_the_12_within_4_Å_eV": -0.27, "greatest_eV": {"here": 0.67, "at_the_same_sites_in_the_perfect_film": 0.98}, "number_over_+0.8_eV": {"here": 0, "at_the_same_sites_in_the_perfect_film": 4}}, "rough_addition_to_the_shifts_beside_the_defect_if_it_were_alone,_with_no_background_or_free_carriers,_as_a_point_charge_in_the_film's_calculated_static_permittivity_eV": -0.23, "mean_seconds_for_one_hole_on_16_vCPUs,_with_the_last_two_starting_from_r²SCAN's_orbitals": {"the start in PBEsol": 252, "r²SCAN": 423, "LAK": 414, "HSE06": 2426}, "run_times": ["r²SCAN ground state, with core levels and field gradients, in VASP, 2 runs (168 to 169 atoms): 653 to 793 s each on 16 vCPUs (AMD EPYC, Intel Xeon).", "single points with a core hole in r²SCAN, then LAK, then HSE06, in VASP, 2 runs (169 atoms): 3,198 to 3,836 s each on 16 vCPUs (AMD EPYC, Intel Xeon).", "LAK ground state, with core levels and field gradients, in VASP (169 atoms): 913 s on 16 vCPUs (AMD EPYC).", "HSE06 ground state, with core levels and field gradients, in VASP (169 atoms): 3,534 s on 16 vCPUs (Intel Xeon)."]}